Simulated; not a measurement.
{"formula": "Mg5TeSe4", "space_group": "P3m1", "property": "Bader charges", "method": {"name": "r²SCAN+rVV10, with Bader's analysis of the density", "program": "our DFT code", "known_error": "In our tests on over 100 crystals, our DFT code's and VASP's mean charges of an element differed by 0.01 e in the median, and by about 0.3 e at most, in perchlorates, where our DFT code's match a calculation with all the electrons."}, "notes": ["A Bader charge is not an oxidation state: in a salt it's usually smaller, and in an alloy it also counts how the atoms share the space.", "Our own script averages the atoms' charges, and gives any maximum of the density on a bond between two like atoms of a non-metal or metalloid to those atoms.", "The values leave out spin–orbit coupling.", "The remaining notes are on the crystal's structure and ground state.", "The gap in r²SCAN+rVV10 is typically 20 to 30% too narrow, by our tests.", "With spin–orbit coupling a gap in r²SCAN+rVV10 is usually too narrow, so it needn't be nearer the real one than the gap without."], "structure": {"cell": {"a": 4.278, "c": 34.591}, "sites": [["Mg", "1a", 0, 0, 0], ["Mg", "1a", 0, 0, 0.1933], ["Mg", "1a", 0, 0, 0.3869], ["Mg", "1a", 0, 0, 0.5804], ["Mg", "1a", 0, 0, 0.7903], ["Mg", "1b", "1/3", "2/3", 0.0966], ["Mg", "1b", "1/3", "2/3", 0.2901], ["Mg", "1b", "1/3", "2/3", 0.4836], ["Mg", "1b", "1/3", "2/3", 0.6771], ["Mg", "1b", "1/3", "2/3", 0.8869], ["Te", "1a", 0, 0, 0.7096], ["Te", "1a", 0, 0, 0.9193], ["Se", "1a", 0, 0, 0.119], ["Se", "1a", 0, 0, 0.3125], ["Se", "1a", 0, 0, 0.506], ["Se", "1b", "1/3", "2/3", 0.0222], ["Se", "1b", "1/3", "2/3", 0.2157], ["Se", "1b", "1/3", "2/3", 0.4093], ["Se", "1b", "1/3", "2/3", 0.6028], ["Se", "1b", "1/3", "2/3", 0.8125]], "relaxed_in": "r²SCAN+rVV10", "starting_structure": "a calculated one from the Alexandria database"}, "values": {"mean_charges_e": {"Mg": 1.64, "Te": -1.6, "Se": -1.65}, "mean_basin_volumes_Å3": {"Mg": 6.9, "Te": 53.9, "Se": 46.4}}, "ground_state": {"method": "r²SCAN+rVV10", "program": "our DFT code", "energy_above_hull_meV_per_atom": 31, "magnetic_order": "none"}, "run_times": {"this_property": ["Our DFT code, r²SCAN+rVV10 single point with Bader charges (20 atoms, 144 k-points): 27 s on 16 vCPUs (AMD EPYC)."]}}